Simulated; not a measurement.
{"formula": "YScSb", "space_group": "I4/mmm", "property": "magnetic ground state among collinear orders", "method": {"name": "r²SCAN+rVV10", "program": "dft", "known_error": "On metals with no moment on V to Ni or in an f shell in our tests, it told rightly whether a magnet has a net moment or is an antiferromagnet in 4 of 7, gave moments to 7 of 18 that have no magnetic order, and made weak magnets' moments several times too large. Its competing phases and elements may have used any of our builds. Put on one zero, their energies agreed within 0.13 meV per atom in nine of ten, but about one magnetic run in fifty ended in another state."}, "notes": ["The moments are spins alone, and a site's is that within a sphere whose radius is about 0.4 of its atom's shortest bond.", "The values with spin–orbit coupling rest on a further run, with no atom moved and the spins started along c. All the others leave it out.", "r²SCAN+rVV10 can give a metal moments that are too large, or that the real one lacks, and can choose the wrong order."], "caution": "Some of these results are doubtful; see the notes after them.", "values": {"magnetic_order": "ferromagnetic", "kind_of_order_is_decided_in_this_method": true, "net_moment_μB_per_formula_unit": 1.37, "magnetisation_T": 0.21, "site_moments_μB": {"Y": 0.21, "Sc": 0.61, "Sb": -0.03}, "spin_polarisation_at_fermi_level_percent": -3, "with_spin_orbit": {"sizes_of_spin_moments_μB": {"Y": 0.24, "Sc": 0.62}, "net_spin_moment_μB_per_formula_unit": 1.45}, "without_it_on_the_same_k_points": {"sizes_of_spin_moments_μB": {"Y": 0.24, "Sc": 0.62}, "net_spin_moment_μB_per_formula_unit": 1.45}, "list_of_orders": [{"order": "parallel spins", "energy_meV_per_magnetic_atom": 0}, {"order": "another order (0.1 μB on Y)", "energy_meV_per_magnetic_atom": 12.8}, {"order": "spins opposed in 1/4 of the Sc–Sc pairs at 3.07 Å and half of the bridged Sc–Sc pairs at 4.33 Å (0.2 μB on only half of the Y and 0.4 μB on Sc)", "energy_meV_per_magnetic_atom": 28}]}, "structure": {"cell": {"a": 4.335, "c": 16.368}, "sites": [["Y", "4e", 0, 0, 0.1766], ["Sc", "4c", 0, 0.5, 0], ["Sb", "4e", 0, 0, 0.3689]], "relaxed_in": "r²SCAN+rVV10", "starting_structure": "a calculated one from the Open Quantum Materials Database"}, "ground_state": {"method": "r²SCAN+rVV10", "program": "dft", "energy_above_hull_meV_per_atom": 22}, "notes_on_the_results": {"notes": ["By their coarse meshes of k-points, the list's energies can be several meV off.", "The polarisation is averaged over about 0.1 eV, and is negative since it favours the minority spin.", "The crystal lies 22 meV per atom above another structure of this formula, one built by analogy with a form of TbScSb, in space group P4/nmm.", "This is the lowest state found from ten collinear starts. The list's distances and energies, per Sc, are from rougher runs with fewer k-points, on the structure relaxed from parallel spins. With the two compared states relaxed and with the full k-points, the best other state lies 9.4 meV per Sc higher. The list leaves out further states, from +40 up."]}}